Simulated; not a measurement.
{"formula": "HfZrGa2", "space_group": "Amm2", "property": "electric field gradients and quadrupole couplings", "method": {"name": "r²SCAN", "program": "dft", "known_error": "In our tests on 74 crystals, 83 quadrupole couplings of various elements lay typically 10% from the measured ones, and within 25% four times in five, though small ones can be far off."}, "notes": ["The gradients are for atoms at rest. Vzz is the tensor's principal value of largest size. A coupling is the size of eQVzz/h, for the isotope's tabulated quadrupole moment Q (Stone, IAEA, INDC(NDS)-0833, 2021). A site's number counts its element's sites in the structure's order.", "Spin–orbit coupling is left out, which can move the gradients at and beside Hf. In our tests it moved some heavy elements' by next to nothing, and Bi's in Bi₂Se₃ by over half."], "caution": "Some of these results are doubtful; see the notes after them.", "values": {"sites": {"Hf": {"Vzz_1e21_V_per_m2": -5.15, "asymmetry": 0.93, "isotope": "177Hf", "quadrupole_coupling_size_MHz": 420, "highest_NQR_line_MHz": 81.5}, "Zr": {"Vzz_1e21_V_per_m2": 1.89, "asymmetry": 0.61, "isotope": "91Zr", "quadrupole_coupling_size_MHz": 8.04, "highest_NQR_line_MHz": 2.27}, "Ga1": {"Vzz_1e21_V_per_m2": -2.43, "asymmetry": 0.76, "Vzz_axis": "along b", "isotope": "69Ga", "quadrupole_coupling_size_MHz": 10.1, "highest_NQR_line_MHz": 5.5}, "Ga2": {"Vzz_1e21_V_per_m2": 2.59, "asymmetry": 0.99, "isotope": "69Ga", "quadrupole_coupling_size_MHz": 10.7, "highest_NQR_line_MHz": 6.18}}}, "structure": {"cell": {"a": 3.797, "b": 3.918, "c": 10.134}, "sites": [["Hf", "2a", 0, 0, 0], ["Zr", "2b", 0.5, 0, 0.286], ["Ga", "2a", 0, 0, 0.7243], ["Ga", "2b", 0.5, 0, 0.5617]], "relaxed_in": "r²SCAN", "starting_structure": "a calculated one from the Alexandria database"}, "ground_state": {"method": "r²SCAN", "program": "dft", "energy_above_hull_meV_per_atom": 1, "magnetic_order": "none"}, "notes_on_the_results": {"notes": ["By Löwdin's projections, Ga1's p orbital along the axis of Vzz holds 0.91 electrons, and the two across it 0.83 each on average; Ga2's p orbital along the axis of Vzz holds 0.79 electrons, and the two across it 0.90 each on average. These counts move charge from anions to cations, so they compare only between sites with like neighbours, and to about 0.03 electron. In our tests an imbalance of under 0.2 electron followed the gradient poorly.", "At Hf and Zr, a coarser mesh of k-points may change the gradient by up to a quarter, or by 0.04 × 10²¹ V/m² where it is small.", "Where the asymmetry is near 1, Vzz's sign and axis say little."]}, "run_times": {"this_property": ["r²SCAN single point with electric field gradients, 2 runs (4 atoms): 21 s (5,400 k-points) and 48 s (13,440 k-points) on 16 vCPUs (AMD EPYC).", "r²SCAN single point (4 atoms, 2,880 k-points): 66 s on 4 vCPUs (AMD EPYC).", "Together these used 23 vCPU-minutes."]}}